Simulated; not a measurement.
{"formula": "Hg3S2F2", "space_group": "I2_13", "property": "infrared spectrum", "method": {"name": "r²SCAN, from the harmonic vibrations at Γ and the Born charges", "program": "dft", "known_error": "In our tests of r²SCAN on 200 measured infrared and Raman lines of 41 crystals, half of the frequencies were within 1.6% and nine in ten within 7%, soft ones worst, but no intensity was compared with a measurement."}, "notes": ["By symmetry, the optical modes are 3A + 3E, seen in Raman spectra alone; and 10T, seen in both Raman and infrared spectra.", "Only a few kinds of bond are examined in naming a mode's motion, so it may also stretch others.", "The lines are at their harmonic, transverse frequencies. Stability away from Γ wasn't calculated. Intensities are areas, averaged over directions and for a mole of the formula as it's written. A relative one has the largest as 100, and is null where symmetry forbids the line. Only the main shares of the kinetic energy are given.", "The values leave out spin–orbit coupling.", "The remaining notes are on the crystal's structure and ground state.", "The gap in r²SCAN is typically 20 to 30% too narrow, by our tests."], "structure": {"cell": {"a": 8.183}, "sites": [["Hg", "12b", 0.3278, 0, 0.25], ["S", "8a", 0.2887, 0.2887, 0.2887], ["F", "8a", 0.033, 0.033, 0.033]], "relaxed_in": "r²SCAN", "starting_structure": "a measured one from the Crystallography Open Database"}, "values": {"infrared_active_lines": 10, "strongest_line_cm-1": 115, "its_intensity_km_per_mol": 482, "total_intensity_km_per_mol": 1440, "highest_polar_longitudinal_frequency_cm-1": 331, "lines": [{"frequency_cm-1": 22, "symmetry": "T", "relative_intensity": 0, "raman_active": true, "kinetic_energy": "Hg 98%"}, {"frequency_cm-1": 41, "symmetry": "T", "relative_intensity": 6, "raman_active": true, "kinetic_energy": "Hg 80%, S 19%"}, {"frequency_cm-1": 44, "symmetry": "E", "relative_intensity": null, "raman_active": true, "kinetic_energy": "Hg 99%"}, {"frequency_cm-1": 48, "symmetry": "A", "relative_intensity": null, "raman_active": true, "kinetic_energy": "Hg 85%"}, {"frequency_cm-1": 67, "symmetry": "T", "relative_intensity": 49, "raman_active": true, "kinetic_energy": "Hg 77%"}, {"frequency_cm-1": 90, "symmetry": "T", "relative_intensity": 10, "raman_active": true, "kinetic_energy": "Hg 94%"}, {"frequency_cm-1": 100, "symmetry": "A", "relative_intensity": null, "raman_active": true, "kinetic_energy": "F 84%"}, {"frequency_cm-1": 115, "symmetry": "T", "relative_intensity": 100, "raman_active": true, "kinetic_energy": "F 79%, Hg 19%"}, {"frequency_cm-1": 127, "symmetry": "T", "relative_intensity": 15, "raman_active": true, "kinetic_energy": "F 93%"}, {"frequency_cm-1": 137, "symmetry": "E", "relative_intensity": null, "raman_active": true, "kinetic_energy": "F 91%"}, {"frequency_cm-1": 139, "symmetry": "T", "relative_intensity": 71, "raman_active": true, "kinetic_energy": "F 97%"}, {"frequency_cm-1": 294, "symmetry": "T", "relative_intensity": 13, "raman_active": true, "kinetic_energy": "S 86%", "motion": "stretches Hg–S"}, {"frequency_cm-1": 296, "symmetry": "E", "relative_intensity": null, "raman_active": true, "kinetic_energy": "S 92%", "motion": "stretches Hg–S"}, {"frequency_cm-1": 306, "symmetry": "T", "relative_intensity": 0, "raman_active": true, "kinetic_energy": "S 83%", "motion": "stretches Hg–S"}, {"frequency_cm-1": 312, "symmetry": "A", "relative_intensity": null, "raman_active": true, "kinetic_energy": "S 99%", "motion": "stretches Hg–S"}, {"frequency_cm-1": 322, "symmetry": "T", "relative_intensity": 34, "raman_active": true, "kinetic_energy": "S 82%, Hg 17%", "motion": "stretches Hg–S"}]}, "ground_state": {"method": "r²SCAN", "program": "dft", "energy_above_hull_meV_per_atom": 0, "magnetic_order": "none"}, "notes_on_the_results": {"notes": ["The Born charges, as means over directions and each element's atoms, are 1.99 for Hg, −1.23 for S and −1.75 for F. A line's dipole needn't follow from the mean Born charges, since their principal values run from −1.94 to −1.36 for F. A flat surface's strongest phonon polariton, at which the permittivity is −1, lies at 191 cm⁻¹."]}, "run_times": {"this_property": ["r²SCAN DFPT Γ-point phonons, permittivity and Born charges with their ground state (14 atoms, 4×4×4 k-mesh, further k-points of its own for the field's response): 51 s on 16 vCPUs (AMD EPYC)."]}}